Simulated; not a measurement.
{"formula": "CoCl2", "space_group": "R-3m", "property": "relaxed structure and formation energy", "method": {"name": "r²SCAN+U+rVV10 (U = 2.3 eV on Co)", "program": "dft", "known_error": "On oxides and halides with a U in our tests, it missed measured formation enthalpies by 0.03 eV per atom and volumes by 2% on average. Its competing phases and elements may have used any of our builds. Put on one zero, their energies agreed within 0.13 meV per atom in nine of ten, but about one magnetic run in fifty ended in another state."}, "notes": ["The hull is built from a list of measured and predicted phases of these elements, in the same method. Most of those were relaxed by a learned potential and then loosely by DFT, which in a few left the potential's cell as it was.", "The energies of the metals with a U, and of O₂, F₂ and Cl₂, each have a shift that is fitted to measured formation enthalpies.", "The formation energy is relative to Co's fitted energy and Cl₂'s fitted energy.", "Its gap is called direct or indirect in the zone of the magnetic cell, which is twice as large as the crystal's primitive cell and folds its bands.", "In our tests on five chlorides and bromides, the gap in r²SCAN with a U was up to 1.5 eV too narrow.", "r²SCAN+U+rVV10 can choose the wrong magnetic order, or give one to a crystal that really has none."], "caution": "Some of these results are doubtful; see the notes after them.", "structure": {"cell": {"a": 3.555, "c": 17.174}, "sites": [["Co", "3a", 0, 0, 0], ["Cl", "6c", 0, 0, 0.2559]], "relaxed_in": "r²SCAN+U+rVV10 (U = 2.3 eV on Co)", "before_relaxation": {"source": "a measured one from the Crystallography Open Database", "space_group": "R-3m", "cell": {"a": 3.543, "c": 17.431}, "sites": [["Co", "3a", 0, 0, 0], ["Cl", "6c", 0, 0, 0.25]]}}, "values": {"formation_energy_eV_per_atom": -1.06, "energy_above_hull_meV_per_atom": 0, "band_gap_eV": 3.16, "gap_is_direct": false, "least_direct_gap_eV": 3.21, "density_g_per_cm3": 3.44, "volume_Å3_per_atom": 20.88, "magnetic_order": "antiferromagnetic", "kind_of_order_is_decided_in_this_method": true, "net_moment_μB_per_formula_unit": 0.0, "dimensions_of_bonding": 2, "is_polar": false, "nearest_neighbours_Å": {"Co–Cl": 2.45}, "neighbours": {"Co": "6 Cl at 2.45 Å [CoCl₆ octahedron, angles 87 to 93°]", "Cl": "3 Co at 2.45 Å"}, "shortest_distances_of_other_pairs_Å": {"Co–Co": 3.55}, "lowest_mixture_of_other_formulas": [{"formula": "CoCl3", "space_group": "C2/m", "share_of_atoms": 0.889, "formation_energy_eV_per_atom": -0.715, "structure_is_by_analogy": true}, {"formula": "Co", "share_of_atoms": 0.111}], "energy_above_that_mixture_meV_per_atom": -424}, "measured": ["Measured at an unlisted temperature: a = 3.543 Å and c = 17.431 Å (Zeitschrift für Kristallographie 88, 136, 1934; COD 1011293). Cells that old were often given in kX units, and so may be 0.2% too short. The relaxed volume is 0.8% smaller. In the measured cell, the relaxed fractional coordinates put every atom within 0.11 Å of its measured place.", "The measured enthalpy of formation is −1.075 eV per atom, at 298.15 K, by averaging two published results, taken here to be of the form with space group R-3m (assessed by Leonidov and Furkaluk, Pure and Applied Chemistry, 1999).", "The measured magnetic order is antiferromagnetic, with ferromagnetic layers stacked antiferromagnetically along c, at low temperature (quoted by Hutchings, Journal of Physics C Solid State Physics, 1973).", "The measured ordered moment of its Co atoms is 3 μB, by neutron diffraction (quoted by McGuire, arXiv:1704.08225, 2017).", "The measured Néel temperature is 24.9 K (quoted by Hutchings, Journal of Physics C Solid State Physics, 1973).", "The measured direction of the moments is in the basal plane, along [210], by neutron diffraction (quoted by McGuire, arXiv:1704.08225, 2017).", "The measured heat capacity is 26.17 J/(K·mol of atoms), at 298 K (quoted by the CRC Handbook of Chemistry and Physics, 2000).", "The measured standard entropy is 36.39 J/(K·mol of atoms), at 298.15 K, from the measured heat capacity (Chisholm and Stout, The Journal of Chemical Physics, 1962).", "A measured enthalpy of formation is usually for about 298 K, and from the elements in their standard states. It includes zero-point motion and the heat that the compound and its elements take up from 0 K, which a calculated formation energy leaves out.", "A real order can be non-collinear, or repeat over a longer distance than any of the few arrangements that are calculated.", "An ordered moment that is measured by neutrons includes the orbital part, and in an antiferromagnet is lowered by zero-point fluctuations of the spins, while a calculated one is the spin within a sphere.", "Measured: density 3.356 g/cm³ (hexagonal, 298 K).", "Measured: density 3.356 g/cm³ (CdCl2 type).", "Measured: density 3.37 g/cm³ (298 K).", "Measured: formation enthalpy -326 kJ/mol (298 K).", "Measured: formation enthalpy -313 kJ/mol (298 K, assessed thermochemical data).", "Measured: formation enthalpy -312.5 kJ/mol (hexagonal, 298 K).", "Measured: optical gap 3.35 eV (single crystal, charge-transfer absorption edge).", "Measured: volume 21.09 Å³/atom (diffraction)."], "notes_on_the_results": {"notes": ["DFT reaches this structure both by itself and after a learned potential has taken the relaxation's first steps. No distortion of lower symmetry was looked for, except any that an order of spins or orbitals brings, so the crystal may be unstable against one.", "Through its 6 Cl, Co shares edges with 6 Co.", "The strongest bonds, judged by their lengths, form layers, and the shortest contact between those is Cl–Cl at 3.69 Å.", "Another structure of this formula, one from the Materials Project in space group P-3m1, is level with the crystal, and has nearly the same volume.", "The lowest calculated mixture of competing phases rests on the fitted energy of Co, with which that metal's compounds are usually off by 0.1 eV for each of its atoms, and seldom by over 0.3. Alloys and other metal-rich compounds of Co are left out in r²SCAN+U+rVV10, and one of them might lower the mixture.", "Occupations of the d shells' natural orbitals, out of 1 for each spin, with U = 2.3 eV on Co: Co, majority 1.00 × 5 and minority 0.99 × 2, 0.14 × 2, 0.03.", "The electrons with a U may settle in several states, and this is the lowest that a search found in this cell."]}, "run_times": {"relaxation_and_ground_state": ["r²SCAN+U+rVV10 single point, 13 runs: from 5 s (3 atoms, 196 k-points, spin-polarised) to 8 s (6 atoms, 100 k-points, spin-polarised, light settings) on 4 vCPUs (AMD EPYC), summing to 82 s.", "r²SCAN+U+rVV10 single point, 4 runs (12 atoms, 64 k-points, spin-polarised, light settings): 5 to 7 s each on 16 vCPUs (AMD EPYC), summing to 25 s.", "r²SCAN+U+rVV10 search for the lowest filling of the orbitals, 3 runs (spin-polarised, light settings): from 6 s (6 atoms, 16 k-points) to 10 s (3 atoms, 32 k-points) on 4 vCPUs (AMD EPYC), summing to 25 s.", "r²SCAN+U+rVV10 relaxation, 3 runs (3 atoms, spin-polarised): from 8 s (196 k-points, 2 steps) to 12 s (196 k-points, 7 steps) on 4 vCPUs (AMD EPYC), summing to 28 s.", "r²SCAN+U+rVV10 relaxation, 2 runs (spin-polarised): 7 s (3 atoms, 784 k-points, 2 steps) and 7 s (6 atoms, 392 k-points, 5 steps) on 16 vCPUs (AMD EPYC).", "r²SCAN+U+rVV10 single point (3 atoms, 196 k-points, spin-polarised): 12 s on 4 vCPUs (AMD EPYC).", "r²SCAN+U+rVV10 single point with band energies (6 atoms, 392 k-points, bands at 60 k-points, spin-polarised): 7 s on 16 vCPUs (AMD EPYC).", "r²SCAN+U+rVV10 single point with band energies (6 atoms, 392 k-points, bands at 21 k-points, spin-polarised): 13 s on 4 vCPUs (AMD EPYC).", "Together these used 23 vCPU-minutes."]}}